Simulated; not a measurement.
{"material": "Os(0001) on WO₃(001) (monoclinic tungsten trioxide structure)", "family": "metal films on oxides and halides", "design": {"metal": "Os(0001)", "substrate": "WO3(001)"}, "interface": "Os(0001) on WO₃(001) (monoclinic tungsten trioxide structure)", "metal_structure": "hcp", "model": "A clean film on a clean face, at 0 K. It is strained to a common cell with at least six of its atoms to a layer, and never to a smaller one or a multiple of that, even where the two lattices match, so it usually meets the face at many different sites. The work of adhesion is the work to part them, or twice the metal's surface energy if that is less. The contact angle follows from it by the Young–Dupré equation.", "method": "r²SCAN+rVV10 with PAW at 450 eV, in the DFT code. The learned potential PET-MAD searched for the face's reconstruction and the film's placing, and DFT relaxed the lowest that it found, with the ceramic's lower half held and the film's outer layers rigid. There is no dipole correction. Each material's crystal and surface energy, and an insulator's band edges, were calculated once beforehand, and aren't among this design's timed runs.", "check_against_measurements": {"summary": "The work of adhesion was compared with published wetting, mostly read at second hand (Harding 1970, Ogino 1973, Li 1992, Gladkikh 2015, and others). Nearly all is of liquid drops, whose works were divided by 0.78, the median ratio of the liquids' measured tensions to the calculated surface energies. On 46 pairs, changes were 0.73 J/m² off, against 0.84 for predicting none, but changes of substrate alone were no better than predicting none, and Fe, Co and Ni on silica came out about 1 J/m² too low. So the least change is supported only for a change of metal. A single contact angle, fitted to all pairs, does better, at 0.60. Pairs that reacted in the laboratory were left out, though some are allowed here, such as Ti on MgO. The angle was not scored, and the height and the barrier are unchecked. Three pairs that were found later, on Y₂O₃ and BaTiO₃, were missed by 0.4 to 0.6 J/m², and leave those figures nearly as they are. Only 16 of the listed crystals were compared, so the rest are unchecked, as are films of Sb, Bi and compounds.", "properties": {"work of adhesion": {"bar": "missed, with an error in a change of 0.73 J/m² where at most 0.45 was allowed, and 73% of signs right where 80% were needed", "least_change_taken_as_resolved": "0.8 J/m²"}}, "failed": {"a work of adhesion's change between two substrates": "an error in a change of 0.68 J/m², against a bar of 0.45 and 0.60 for predicting no change"}}, "warnings": ["A barrier below about 1 eV may be no barrier at all, since r²SCAN's Fermi level stops near its own conduction edge, which lies up to 0.8 eV below HSE06's.", "There is no Hubbard U, and no spin unless the metal is a magnet, so electrons that pass to the oxide's cations are poorly described."], "work_of_adhesion_J_per_m2": 0.89, "work_to_part_J_per_m2": 0.89, "work_to_part_before_sides_relax_J_per_m2": 1.19, "work_to_part_by_PET_MAD_J_per_m2": 0.53, "contact_angle_degrees": 139, "metal_surface_energy_J_per_m2": 3.64, "ceramic_surface_energy_mean_of_both_faces_J_per_m2": 0.64, "first_layer_above_highest_ceramic_atom_angstrom": 1.99, "first_layer_to_nearest_ceramic_atom": {"Os–O": {"least_angstrom": 1.99, "mean_angstrom": 2.95}, "Os–W": {"least_angstrom": 3.72, "mean_angstrom": 4.26}}, "in_the_top_angstrom_of_a_cell_of_the_bare_face": "2 O", "area_angstrom2": 108.2, "film_principal_strains": [0.0154, -0.0294], "angle_as_laid_between_film_shortest_in_plane_bond_and_face_shortest_repeat_degrees": 18.8, "k_mesh": [4, 2, 1], "electron_barrier_with_HSE06_edges_eV": 0.32, "ceramic_HSE06_gap_on_its_mesh_eV": 3.1, "barrier_range_over_the_middle_atoms_eV": 0.36, "barrier_definition": "The bulk's HSE06 conduction edge, lined up on the electrostatic potential at the slab's middle atoms, less the slab's r²SCAN+rVV10 Fermi level. The range is the span of those atoms' line-ups. That span is between single sites of a thin, relaxed slab, and isn't the mean's error. In 173 test designs the innermost atoms alone moved the mean by at most about 0.25 eV.", "bulk_HSE06_and_r2SCAN_edges_seconds_on_16_CPUs": 1172, "crystals": ["WO₃ is indexed in P21/c, with a = 7.277 Å, b = 7.432 Å, c = 10.402 Å, β = 132.9°, as DFT relaxed it. It started from the Crystallography Open Database's entry 2106382, which PET-MAD relaxed first."], "structure_relaxed_by_PET_MAD": {"cell_angstrom": [[7.277, 0.0, 0.0], [0.0, 14.865, 0.0], [0.0, 0.0, 35.301]], "elements": ["O", "O", "O", "O", "O", "O", "O", "O", "O", "O", "W", "W", "W", "W", "O", "O", "O", "O", "W", "W", "W", "W", "O", "O", "O", "O", "O", "O", "O", "O", "O", "O", "O", "O", "O", "O", "O", "O", "O", "O", "O", "O", "W", "W", "W", "W", "O", "O", "O", "O", "W", "W", "W", "W", "O", "O", "O", "O", "O", "O", "O", "O", "O", "O", "O", "O", "O", "O", "O", "O", "O", "O", "O", "O", "W", "W", "W", "W", "O", "O", "O", "O", "W", "W", "W", "W", "O", "O", "O", "O", "O", "O", "O", "O", "O", "O", "O", "O", "O", "O", "O", "O", "O", "O", "O", "O", "W", "W", "W", "W", "O", "O", "O", "O", "W", "W", "W", "W", "O", "O", "O", "O", "O", "O", "O", "O", "O", "O", "Os", "Os", "Os", "Os", "Os", "Os", "Os", "Os", "Os", "Os", "Os", "Os", "Os", "Os", "Os", "Os", "Os", "Os", "Os", "Os", "Os", "Os", "Os", "Os", "Os", "Os", "Os", "Os", "Os", "Os", "Os", "Os", "Os", "Os", "Os", "Os", "Os", "Os", "Os", "Os", "Os", "Os", "Os", "Os", "Os", "Os", "Os", "Os", "Os", "Os", "Os", "Os", "Os", "Os", "Os", "Os", "Os", "Os", "Os", "Os", "Os", "Os", "Os", "Os", "Os", "Os", "Os", "Os"], "positions_angstrom": [[2.496, 3.862, 5.516], [2.496, 11.294, 5.516], [5.544, 0.292, 5.5], [5.544, 7.724, 5.5], [6.014, 5.604, 7.262], [6.014, 13.036, 7.262], [0.443, 0.199, 7.166], [0.443, 7.631, 7.166], [0.349, 3.53, 7.195], [0.349, 10.962, 7.195], [5.916, 3.893, 7.898], [5.916, 11.325, 7.898], [2.147, 7.356, 7.901], [2.147, 14.789, 7.901], [2.436, 1.771, 7.266], [2.436, 9.203, 7.266], [1.993, 5.554, 7.687], [1.993, 12.986, 7.687], [2.249, 3.606, 7.164], [2.249, 11.038, 7.164], [5.81, 0.164, 7.158], [5.81, 7.596, 7.158], [4.001, 7.247, 7.718], [4.001, 14.679, 7.718], [4.058, 3.915, 7.767], [4.058, 11.347, 7.767], [5.695, 1.956, 7.661], [5.695, 9.389, 7.661], [6.216, 4.09, 9.584], [6.216, 11.522, 9.584], [1.895, 0.189, 9.588], [1.895, 7.621, 9.588], [6.154, 7.292, 9.467], [6.154, 14.724, 9.467], [1.942, 3.378, 9.484], [1.942, 10.81, 9.484], [2.492, 5.518, 11.187], [2.492, 12.951, 11.187], [4.108, 3.466, 11.165], [4.108, 10.898, 11.165], [4.07, 0.284, 11.188], [4.07, 7.716, 11.188], [2.287, 7.246, 11.736], [2.287, 14.679, 11.736], [5.888, 3.876, 11.767], [5.888, 11.308, 11.767], [6.212, 1.935, 11.24], [6.212, 9.367, 11.24], [5.605, 5.664, 11.728], [5.605, 13.096, 11.728], [5.929, 0.155, 11.164], [5.929, 7.587, 11.164], [2.243, 3.537, 11.184], [2.243, 10.969, 11.184], [0.48, 4.001, 11.773], [0.48, 11.433, 11.773], [0.415, 7.172, 11.783], [0.415, 14.605, 11.783], [2.046, 1.812, 11.741], [2.046, 9.245, 11.741], [2.609, 7.055, 13.41], [2.609, 14.488, 13.41], [5.633, 3.508, 13.427], [5.633, 10.941, 13.427], [2.61, 3.924, 13.506], [2.61, 11.356, 13.506], [5.634, 0.377, 13.523], [5.634, 7.81, 13.523], [6.17, 5.577, 15.214], [6.153, 13.014, 15.216], [0.575, 0.205, 15.13], [0.559, 7.636, 15.145], [0.474, 3.423, 15.148], [0.452, 10.874, 15.132], [5.971, 3.845, 15.707], [5.945, 11.283, 15.719], [2.336, 7.264, 15.722], [2.36, 14.697, 15.732], [2.62, 1.747, 15.218], [2.594, 9.194, 15.245], [2.055, 5.486, 15.679], [2.059, 12.922, 15.671], [2.329, 3.542, 15.147], [2.302, 10.988, 15.147], [5.997, 0.15, 15.174], [5.974, 7.587, 15.178], [4.172, 7.142, 15.732], [4.194, 14.58, 15.773], [4.133, 3.907, 15.764], [4.107, 11.334, 15.795], [5.791, 1.864, 15.768], [5.78, 9.306, 15.759], [6.281, 3.97, 17.459], [6.262, 11.422, 17.463], [2.106, 0.095, 17.475], [2.102, 7.552, 17.469], [6.324, 7.166, 17.313], [6.487, 14.584, 17.345], [2.037, 3.365, 17.31], [1.867, 10.848, 17.354], [2.596, 5.496, 19.148], [2.532, 12.911, 19.287], [4.199, 3.473, 19.207], [4.117, 10.942, 18.987], [4.283, 0.166, 19.005], [4.23, 7.634, 19.237], [2.394, 7.312, 19.548], [2.496, 14.766, 19.563], [6.04, 3.75, 19.551], [5.905, 11.168, 19.555], [6.296, 1.826, 19.212], [6.232, 9.27, 19.171], [5.779, 5.609, 19.574], [5.789, 13.052, 19.638], [6.164, -0.017, 19.008], [6.074, 7.431, 18.99], [2.342, 3.581, 18.984], [2.232, 11.016, 19.02], [0.663, 3.942, 19.676], [0.543, 11.312, 19.795], [0.492, 7.198, 19.694], [0.572, 14.646, 19.808], [2.229, 1.838, 19.589], [2.196, 9.276, 19.637], [2.511, 7.146, 21.302], [2.95, 14.744, 21.272], [5.964, 3.539, 21.303], [5.484, 10.858, 21.244], [3.754, 2.783, 23.363], [1.218, 1.892, 23.358], [5.979, 0.971, 23.353], [4.238, 5.377, 23.374], [1.696, 4.479, 23.346], [6.354, 3.634, 23.285], [4.728, 7.996, 23.354], [2.13, 7.128, 23.281], [6.784, 6.289, 23.347], [5.128, 10.631, 23.26], [2.509, 9.787, 23.345], [7.265, 8.873, 23.35], [5.536, 13.272, 23.359], [2.952, 12.354, 23.356], [0.436, 11.516, 23.359], [3.362, 15.002, 23.267], [0.77, 14.127, 23.369], [4.842, 3.928, 25.442], [2.262, 3.058, 25.455], [6.969, 2.192, 25.442], [5.27, 6.556, 25.461], [2.688, 5.687, 25.441], [7.402, 4.805, 25.433], [5.694, 9.186, 25.434], [3.125, 8.303, 25.43], [0.566, 7.426, 25.435], [6.116, 11.795, 25.436], [3.564, 10.924, 25.431], [0.99, 10.051, 25.456], [6.542, 14.426, 25.458], [3.977, 13.561, 25.436], [1.419, 12.676, 25.458], [4.407, 1.304, 25.436], [1.85, 15.299, 25.44], [3.83, 2.766, 27.645], [1.262, 1.891, 27.645], [5.97, 1.017, 27.645], [4.258, 5.389, 27.645], [1.69, 4.514, 27.645], [6.398, 3.64, 27.645], [4.686, 8.012, 27.645], [2.118, 7.138, 27.645], [6.826, 6.263, 27.645], [5.114, 10.635, 27.645], [2.546, 9.761, 27.645], [7.255, 8.886, 27.645], [5.542, 13.258, 27.645], [2.974, 12.384, 27.645], [0.406, 11.51, 27.645], [3.402, 15.007, 27.645], [0.834, 14.133, 27.645], [4.829, 3.932, 29.801], [2.261, 3.057, 29.801], [6.969, 2.183, 29.801], [5.257, 6.555, 29.801], [2.689, 5.68, 29.801], [7.397, 4.806, 29.801], [5.685, 9.178, 29.801], [3.117, 8.304, 29.801], [0.549, 7.429, 29.801], [6.113, 11.801, 29.801], [3.545, 10.927, 29.801], [0.977, 10.052, 29.801], [6.541, 14.424, 29.801], [3.973, 13.55, 29.801], [1.405, 12.676, 29.801], [4.401, 1.308, 29.801], [1.833, 15.299, 29.801]]}, "structure_relaxed_by_DFT": {"cell_angstrom": [[7.277, 0.0, 0.0], [0.0, 14.865, 0.0], [0.0, 0.0, 35.301]], "elements": ["O", "O", "O", "O", "O", "O", "O", "O", "O", "O", "W", "W", "W", "W", "O", "O", "O", "O", "W", "W", "W", "W", "O", "O", "O", "O", "O", "O", "O", "O", "O", "O", "O", "O", "O", "O", "O", "O", "O", "O", "O", "O", "W", "W", "W", "W", "O", "O", "O", "O", "W", "W", "W", "W", "O", "O", "O", "O", "O", "O", "O", "O", "O", "O", "O", "O", "O", "O", "O", "O", "O", "O", "O", "O", "W", "W", "W", "W", "O", "O", "O", "O", "W", "W", "W", "W", "O", "O", "O", "O", "O", "O", "O", "O", "O", "O", "O", "O", "O", "O", "O", "O", "O", "O", "O", "O", "W", "W", "W", "W", "O", "O", "O", "O", "W", "W", "W", "W", "O", "O", "O", "O", "O", "O", "O", "O", "O", "O", "Os", "Os", "Os", "Os", "Os", "Os", "Os", "Os", "Os", "Os", "Os", "Os", "Os", "Os", "Os", "Os", "Os", "Os", "Os", "Os", "Os", "Os", "Os", "Os", "Os", "Os", "Os", "Os", "Os", "Os", "Os", "Os", "Os", "Os", "Os", "Os", "Os", "Os", "Os", "Os", "Os", "Os", "Os", "Os", "Os", "Os", "Os", "Os", "Os", "Os", "Os", "Os", "Os", "Os", "Os", "Os", "Os", "Os", "Os", "Os", "Os", "Os", "Os", "Os", "Os", "Os", "Os", "Os"], "positions_angstrom": [[2.496, 3.862, 5.516], [2.496, 11.294, 5.516], [5.544, 0.292, 5.5], [5.544, 7.724, 5.5], [6.014, 5.604, 7.262], [6.014, 13.036, 7.262], [0.443, 0.199, 7.166], [0.443, 7.631, 7.166], [0.349, 3.53, 7.195], [0.349, 10.962, 7.195], [5.916, 3.893, 7.898], [5.916, 11.325, 7.898], [2.147, 7.356, 7.901], [2.147, 14.789, 7.901], [2.436, 1.771, 7.266], [2.436, 9.203, 7.266], [1.993, 5.554, 7.687], [1.993, 12.986, 7.687], [2.249, 3.606, 7.164], [2.249, 11.038, 7.164], [5.81, 0.164, 7.158], [5.81, 7.596, 7.158], [4.001, 7.247, 7.718], [4.001, 14.679, 7.718], [4.058, 3.915, 7.767], [4.058, 11.347, 7.767], [5.695, 1.956, 7.661], [5.695, 9.389, 7.661], [6.216, 4.09, 9.584], [6.216, 11.522, 9.584], [1.895, 0.189, 9.588], [1.895, 7.621, 9.588], [6.154, 7.292, 9.467], [6.154, 14.724, 9.467], [1.942, 3.378, 9.484], [1.942, 10.81, 9.484], [2.492, 5.518, 11.187], [2.492, 12.951, 11.187], [4.108, 3.466, 11.165], [4.108, 10.898, 11.165], [4.07, 0.284, 11.188], [4.07, 7.716, 11.188], [2.287, 7.246, 11.736], [2.287, 14.679, 11.736], [5.888, 3.876, 11.767], [5.888, 11.308, 11.767], [6.212, 1.935, 11.24], [6.212, 9.367, 11.24], [5.605, 5.664, 11.728], [5.605, 13.096, 11.728], [5.929, 0.155, 11.164], [5.929, 7.587, 11.164], [2.243, 3.537, 11.184], [2.243, 10.969, 11.184], [0.48, 4.001, 11.773], [0.48, 11.433, 11.773], [0.415, 7.172, 11.783], [0.415, 14.605, 11.783], [2.046, 1.812, 11.741], [2.046, 9.245, 11.741], [2.609, 7.055, 13.41], [2.609, 14.488, 13.41], [5.633, 3.508, 13.427], [5.633, 10.941, 13.427], [2.61, 3.924, 13.506], [2.61, 11.356, 13.506], [5.634, 0.377, 13.523], [5.634, 7.81, 13.523], [6.192, 5.588, 15.195], [6.178, 13.025, 15.196], [0.568, 0.25, 15.13], [0.552, 7.682, 15.137], [0.483, 3.424, 15.138], [0.462, 10.873, 15.131], [5.992, 3.839, 15.719], [5.969, 11.276, 15.732], [2.313, 7.299, 15.737], [2.333, 14.732, 15.746], [2.638, 1.768, 15.224], [2.614, 9.212, 15.246], [2.036, 5.511, 15.665], [2.041, 12.948, 15.652], [2.347, 3.573, 15.162], [2.323, 11.017, 15.163], [5.976, 0.138, 15.184], [5.957, 7.574, 15.186], [4.158, 7.147, 15.724], [4.18, 14.584, 15.762], [4.144, 3.954, 15.753], [4.118, 11.381, 15.782], [5.767, 1.884, 15.75], [5.755, 9.325, 15.744], [6.305, 3.97, 17.456], [6.282, 11.432, 17.462], [2.092, 0.117, 17.48], [2.085, 7.581, 17.473], [6.313, 7.185, 17.296], [6.459, 14.604, 17.33], [2.05, 3.404, 17.299], [1.902, 10.888, 17.337], [2.615, 5.515, 19.144], [2.558, 12.925, 19.298], [4.205, 3.458, 19.203], [4.132, 10.918, 18.99], [4.28, 0.189, 19.018], [4.232, 7.65, 19.248], [2.392, 7.359, 19.56], [2.478, 14.813, 19.579], [6.044, 3.732, 19.559], [5.929, 11.148, 19.567], [6.305, 1.824, 19.241], [6.253, 9.272, 19.172], [5.773, 5.602, 19.534], [5.778, 13.043, 19.616], [6.147, -0.032, 19.009], [6.071, 7.418, 18.987], [2.352, 3.629, 18.982], [2.26, 11.061, 19.014], [0.658, 3.956, 19.663], [0.545, 11.326, 19.771], [0.497, 7.184, 19.672], [0.577, 14.629, 19.786], [2.211, 1.855, 19.574], [2.185, 9.29, 19.627], [2.483, 7.168, 21.305], [2.939, 14.797, 21.281], [5.98, 3.585, 21.312], [5.502, 10.856, 21.255], [3.76, 2.79, 23.323], [1.225, 1.901, 23.316], [5.976, 0.99, 23.317], [4.24, 5.39, 23.332], [1.699, 4.488, 23.309], [6.365, 3.648, 23.262], [4.723, 8.006, 23.318], [2.139, 7.148, 23.262], [6.787, 6.298, 23.31], [5.136, 10.647, 23.236], [2.516, 9.796, 23.306], [7.266, 8.884, 23.314], [5.548, 13.28, 23.314], [2.96, 12.369, 23.32], [0.444, 11.531, 23.315], [3.37, 15.012, 23.235], [0.771, 14.14, 23.322], [4.834, 3.939, 25.395], [2.26, 3.069, 25.396], [6.972, 2.192, 25.396], [5.265, 6.566, 25.404], [2.688, 5.692, 25.395], [7.403, 4.818, 25.404], [5.691, 9.191, 25.388], [3.122, 8.318, 25.407], [0.555, 7.437, 25.387], [6.113, 11.81, 25.4], [3.554, 10.934, 25.38], [0.986, 10.059, 25.408], [6.538, 14.435, 25.385], [3.978, 13.563, 25.406], [1.416, 12.684, 25.398], [4.405, 1.317, 25.405], [1.843, 15.31, 25.399], [3.823, 2.771, 27.562], [1.255, 1.897, 27.562], [5.963, 1.022, 27.562], [4.251, 5.394, 27.562], [1.683, 4.52, 27.562], [6.391, 3.646, 27.562], [4.679, 8.018, 27.562], [2.111, 7.143, 27.562], [6.819, 6.269, 27.562], [5.107, 10.641, 27.562], [2.539, 9.766, 27.562], [7.248, 8.892, 27.562], [5.535, 13.264, 27.562], [2.967, 12.39, 27.562], [0.399, 11.515, 27.562], [3.395, 15.013, 27.562], [0.827, 14.138, 27.562], [4.822, 3.937, 29.718], [2.254, 3.063, 29.718], [6.962, 2.188, 29.718], [5.25, 6.56, 29.718], [2.682, 5.686, 29.718], [7.39, 4.812, 29.718], [5.678, 9.184, 29.718], [3.11, 8.309, 29.718], [0.542, 7.435, 29.718], [6.106, 11.807, 29.718], [3.538, 10.932, 29.718], [0.97, 10.058, 29.718], [6.534, 14.43, 29.718], [3.966, 13.556, 29.718], [1.398, 12.681, 29.718], [4.394, 1.314, 29.718], [1.826, 15.304, 29.718]]}, "run_times": ["search of a film's placings with PET-MAD (196 atoms): 255 s on 16 vCPUs (AMD EPYC).", "r²SCAN+rVV10 relaxation of a slab, 5 runs (68 to 196 atoms): 80 to 1,298 s each on 16 vCPUs (AMD EPYC, Intel Xeon).", "r²SCAN+rVV10 levels of a slab (196 atoms): 180 s on 16 vCPUs (AMD EPYC)."]}